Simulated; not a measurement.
{"formula": "Ag6RuCl12", "space_group": "R-3", "property": "Bader charges", "method": {"name": "r²SCAN+rVV10, with Bader's analysis of the density", "program": "our DFT code", "known_error": "In our tests on over 100 crystals, our DFT code's and VASP's mean charges of an element differed by 0.01 e in the median, and by about 0.3 e at most, in perchlorates, where our DFT code's match a calculation with all the electrons."}, "notes": ["Sites are numbered by element in the order of the structure's list, and are given only where an element's atoms differ by 0.05 e or more.", "A Bader charge is not an oxidation state: in a salt it's usually smaller, and in an alloy it also counts how the atoms share the space.", "Our own script averages the atoms' charges, and gives any maximum of the density on a bond between two like atoms of a non-metal or metalloid to those atoms.", "Electrons between the atoms, as in an electride, count as an atom's unless the density has a maximum there.", "The remaining notes are on the crystal's structure and ground state.", "Without a U, r²SCAN+rVV10 can turn an insulating oxide or halide with moments into a metal.", "r²SCAN+rVV10 can give a metal moments that are too large, or that the real one lacks, and can choose the wrong order."], "caution": "The crystal's structure or ground state is in some doubt; see the notes after the results.", "structure": {"cell": {"a": 11.293, "c": 11.632}, "sites": [["Ag", "18f", 0.0273, 0.2607, 0.6384], ["Ru", "3a", 0, 0, 0], ["Cl", "18f", 0.011, 0.2035, 0.3833], ["Cl", "18f", 0.029, 0.1811, 0.8859]], "relaxed_in": "r²SCAN+rVV10", "starting_structure": "a calculated one from the Alexandria database"}, "values": {"mean_charges_e": {"Ag": 0.72, "Ru": 1.4, "Cl": -0.47}, "charges_of_unlike_sites_e": {"Cl1": -0.51, "Cl2": -0.44}, "mean_basin_volumes_Å3": {"Ag": 18.7, "Ru": 12.4, "Cl": 25.3}}, "ground_state": {"method": "r²SCAN+rVV10", "program": "our DFT code", "energy_above_hull_meV_per_atom": 8, "magnetic_order": "ferromagnetic", "kind_of_order_is_decided_in_this_method": false}, "notes_on_the_results": {"notes": ["The remaining notes are on the crystal's structure and ground state.", "The crystal's relaxation moved far from the starting structure.", "The crystal's strongest bonds, judged by their lengths, formed layers before its relaxation, and now form a three-dimensional network.", "The magnetic order is undecided, since the lowest states are too close to rank with confidence.", "The Ru ions lie on a symmetry axis and, by a rough count from the net moment, may have their d level partly filled. Uniform strains that split it led to no clearly lower state, but no run started from a Jahn–Teller distortion that alternates from ion to ion. So r²SCAN+rVV10 could have missed a gap that needs such a distortion, or an order of the orbitals or charges.", "The ground state leaves out spin–orbit coupling, which is strong on Ru, and can change or remove the moments, and with them the order and any gap."]}, "run_times": {"this_property": ["Our DFT code, r²SCAN+rVV10 single point with Bader charges (19 atoms, 432 k-points, spin-polarised): 5.1 min on 16 vCPUs (Intel Xeon)."]}}